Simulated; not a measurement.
{"formula": "Y8SbAs3Te4", "space_group": "R-3m", "property": "relaxed structure and formation energy", "method": {"name": "r²SCAN+rVV10", "program": "dft"}, "notes": ["A learned potential took the relaxation's first steps, and DFT finished it. No distortion of lower symmetry was looked for, except any that an order of spins or orbitals brings, so the crystal may be unstable against one.", "The values with spin–orbit coupling rest on a further run, with no atom moved. All the others leave it out.", "The hull is built from a list of measured and predicted phases of these elements, in the same method. Most of those were relaxed by a learned potential and then loosely by DFT, which in a few left the potential's cell as it was.", "In our tests the cohesive energies of 22 transition metals missed by 0.4 eV per atom on average, and a compound carries its elements' errors in proportion.", "The states at the Fermi level are averaged over about 0.1 eV.", "A label such as Y1 counts that element's sites, in the structure's order.", "The formation energy is relative to hcp Y (ferromagnetic in r²SCAN+rVV10, unlike the real metal; the moments lower that metal by about 40 meV per Y atom), rhombohedral Sb, grey As and trigonal Te.", "Our list of phases has no other structure of this formula, so none was compared."], "values": {"formation_energy_eV_per_atom": -1.703, "energy_above_hull_meV_per_atom": 19, "cohesive_energy_eV_per_atom": 5.25, "band_gap_eV": 0.0, "states_at_fermi_level_per_eV_per_atom": 0.38, "unenhanced_sommerfeld_coefficient_mJ_per_K2_per_mol_of_atoms": 0.89, "density_g_per_cm3": 5.95, "volume_Å3_per_atom": 27.35, "magnetic_order": "none", "formation_energy_with_spin_orbit_eV_per_atom": -1.699, "band_gap_with_spin_orbit_eV": 0.0, "states_at_fermi_level_with_spin_orbit_per_eV_per_atom": 0.38, "dimensions_of_bonding": 3, "is_polar": false, "nearest_neighbours_Å": {"Y–As": 2.87, "Y–Sb": 2.98, "Y–Te": 3.06}, "neighbours": {"Y1": "3 As at 2.88 Å and 3 Te at 3.15 Å [YAs₃Te₃ octahedron, angles 84 to 94°]", "Y2": "2 As at 2.87 Å, 1 Sb at 2.98 Å and 3 Te (1 at 3.06 and 2 at 3.16 Å)", "Sb": "6 Y at 2.98 Å [octahedron, angles 85 to 95°]", "As": "6 Y (4 at 2.87 and 2 at 2.88 Å)", "Te1": "6 Y at 3.06 Å", "Te2": "6 Y (2 at 3.15 and 4 at 3.16 Å)"}, "shortest_distances_of_other_pairs_Å": {"Y–Y": 3.9}, "lowest_mixture_of_other_formulas": [{"formula": "Y2AsTe", "space_group": "P6_3/mmc", "share_of_atoms": 0.75, "formation_energy_eV_per_atom": -1.787, "structure_is_by_analogy": true}, {"formula": "Y2SbTe", "space_group": "R-3m", "share_of_atoms": 0.25, "formation_energy_eV_per_atom": -1.527, "structure_is_by_analogy": true}], "energy_above_that_mixture_meV_per_atom": 19}, "structure": {"cell": {"a": 8.46, "c": 21.181}, "sites": [["Y", "6c", 0, 0, 0.2609], ["Y", "18h", 0.1609, 0.8391, 0.5922], ["Sb", "3a", 0, 0, 0], ["As", "9e", 0.5, 0, 0], ["Te", "3b", 0, 0, 0.5], ["Te", "9d", 0.5, 0, 0.5]], "relaxed_in": "r²SCAN+rVV10", "before_relaxation": {"source": "a calculated one from the Alexandria database", "space_group": "R-3m", "cell": {"a": 8.508, "c": 21.297}, "sites": [["Y", "6c", 0, 0, 0.2609], ["Y", "18h", 0.1607, 0.8393, 0.5922], ["Sb", "3a", 0, 0, 0], ["As", "9e", 0.5, 0, 0], ["Te", "3b", 0, 0, 0.5], ["Te", "9d", 0.5, 0, 0.5]]}}, "notes_on_the_results": {"notes": ["Through its 3 As and 3 Te, Y1 shares edges with 12 Y, and corners with 6 Y (Y–As/Te–Y 180°). Through its 2 As and 3 Te, Y2 shares edges with 8 Y, and corners with 9 Y (Y–As/Te–Y 88 to 180°). That count leaves out Sb.", "No lower state came from starting with parallel spins."], "on_the_method": {"known_error": "On compounds with a large volume per atom in our tests, it missed measured formation enthalpies by 0.06 eV per atom and volumes by 1.7% on average. Its competing phases and elements may have used any of our builds. Put on one zero, their energies agreed within 0.13 meV per atom in nine of ten, but about one magnetic run in fifty ended in another state."}}, "run_times": {"relaxation_and_ground_state": ["The learned potential PET-MAD, first guess at the structure, which DFT may not use (16 atoms): 12 s on 4 vCPUs (AMD EPYC).", "r²SCAN+rVV10 single point, 2 runs (16 atoms): 14 s (108 k-points, light settings) and 17 s (3×3×3 k-mesh, spin-polarised) on 4 vCPUs (AMD EPYC).", "r²SCAN+rVV10 single point, 3 runs (16 atoms): from 7 s (108 k-points, spin-polarised, light settings) to 13 s (8×8×8 k-mesh) on 16 vCPUs, summing to 28 s.", "r²SCAN+rVV10 relaxation (16 atoms, 108 k-points, 5 steps): 11 s on 16 vCPUs (AMD EPYC).", "r²SCAN+rVV10 single point with band energies (16 atoms, 5×5×5 k-mesh, bands at 65 k-points): 13 s on 16 vCPUs (AMD EPYC).", "r²SCAN+rVV10 single point with density of states (16 atoms, 50 k-points, 400-point k-mesh for the density of states): 10 s on 16 vCPUs (AMD EPYC).", "r²SCAN+rVV10+SOC single point with density of states (16 atoms, 50 k-points, 400-point k-mesh for the density of states): 38 s on 16 vCPUs (AMD EPYC).", "Together these used 30 vCPU-minutes."]}}